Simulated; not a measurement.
{"material": "amorphous Si oxynitride with 13% N", "nominal_atomic_percent": {"N": 8.48, "O": 56.77, "Si": 34.75}, "how_its_cells_were_made": "The learned potential PET-MAD-S 1.6 cooled 6 melts of about 97 atoms (starting temperature 4000 to 4500 K) at 88 to 99 K/ps, with its pressure corrected to DFT's, to 45% of their starting temperature, and then to 300 K in a few ps. VASP, in r²SCAN+rVV10 without spin, then relaxed each glass's atoms and volume at 0 K. Springs kept the hot anions from pairing. So fast a quench leaves more disorder than a real glass has, and the composition may really crystallise or unmix.", "cell": "Number 5 of 6. One cell's values scatter about the glass's.", "atoms_in_the_cell": {"N": 8, "O": 54, "Si": 33}, "structure": {"method": "A learned potential's quench, last relaxed in r²SCAN+rVV10 by our DFT code.", "cubic_cell_side_angstrom": 11.151, "positions_angstrom": {"N": [[1.12, 9.43, 4.57], [7.17, 4.29, 6.83], [3.7, 7.43, 1.82], [8.38, 9.05, 9.21], [5.27, 5.64, 3.05], [1.02, 8.27, 2.39], [7.75, 4.53, 10.21], [1.55, 3.42, 8.23]], "O": [[1.24, 0.74, 7.17], [6.7, 7.05, 10.21], [10.52, 2.34, 6.62], [9.38, 6.6, 10.05], [4.85, 6.75, 8.05], [3.15, 8.01, 6.29], [7.15, 10.47, 4.28], [0.87, 9.13, 7.1], [3.27, 9.88, 2.8], [10.73, 4.34, 10.32], [5.82, 9.47, 2.09], [2.99, 5.16, 9.44], [9.35, 0.02, 5.66], [3.6, 2.14, 1.59], [1.81, 3.13, 11.02], [8.57, 8.69, 5.69], [5.21, 5.39, 0.39], [7.48, 5.4, 1.6], [5.74, 9.03, 8.8], [10.96, 8.81, 10.13], [8.1, 1.78, 11.04], [7.75, 6.78, 7.9], [1.85, 6.49, 0.24], [10.37, 10.66, 8.38], [4.42, 3.61, 7.86], [7.19, 4.17, 4.07], [1.89, 7.65, 9.09], [11.1, 1.97, 9.25], [5.96, 2.4, 6.03], [9.89, 7.57, 3.79], [9.02, 6.03, 5.79], [6.52, 2.42, 8.77], [1.2, 2.73, 2.35], [10.11, 1.5, 1.6], [4.1, 7.45, 10.33], [0.91, 7.09, 5.19], [7.99, 11.05, 1.83], [2.16, 9.06, 0.22], [5.14, 6.24, 5.65], [7.18, 10.4, 7.01], [8.47, 2.35, 5.09], [1.01, 0.05, 2.43], [5.52, 1.6, 11.12], [4.9, 8.19, 4.08], [3.04, 4.67, 1.73], [5.66, 0.83, 2.6], [9.51, 4.83, 8.13], [1.74, 10.33, 9.16], [10.82, 1.58, 4.13], [6.91, 0.06, 9.53], [2.91, 5.45, 6.84], [6.01, 3.27, 1.93], [7.27, 7.04, 4.15], [9.61, 10.8, 10.96]], "Si": [[1.66, 9.85, 3.02], [8.69, 7.31, 4.86], [4.44, 8.77, 2.64], [0.21, 1.46, 2.62], [6.84, 5.39, 0.08], [5.32, 7.58, 9.33], [8.94, 0.72, 0.79], [8.36, 5.44, 7.17], [4.25, 5.78, 1.71], [9.82, 1.55, 5.38], [9.82, 9.86, 9.69], [0.31, 7.95, 3.92], [1.64, 8.43, 5.87], [1.41, 8.97, 9.95], [2.97, 4.34, 8.03], [8.04, 10.21, 5.63], [7.22, 3.29, 5.42], [2.71, 6.61, 10.01], [2.12, 7.76, 1.23], [5.67, 6.78, 4.24], [5.95, 3.21, 7.49], [5.19, 1.94, 1.52], [3.98, 6.66, 6.68], [6.78, 1.56, 10.1], [0.76, 10.53, 7.88], [2.41, 3.21, 1.38], [7.06, 9.96, 8.57], [6.55, 4.58, 2.67], [0.54, 2.12, 7.71], [6.68, 10.73, 2.73], [0.73, 3.31, 9.83], [8.18, 7.38, 9.34], [9.31, 4.94, 9.77]]}}, "density": {"method": "The volume that VASP's r²SCAN+rVV10 gave after the learned potential's quench.", "known_error": "It was 4% from the measured density (root mean square) in 45 oxide glasses and dense films.", "g_per_cm3": 2.28}, "thermal_conductivity": {"method": "Calculated by the harmonic theory of Allen and Feldman, in r²SCAN+rVV10 without spin, by our plane-wave PAW DFT code. That relaxed the cell's atoms again at its volume, to 0.003 eV/Å, and found its force constants by perturbation theory, at 500 eV and Γ. They were interpolated to 4×4×4 wavevectors, with the long-ranged forces of the Born charges. A mode's diffusivity sums its couplings to the others by the heat flux, and we gave that sum's delta function a Gaussian's standard deviation of 1.6 meV, which is four spacings of the lower half of the modes. The modes have Bose–Einstein statistics, and the structure is frozen at every temperature. Anharmonicity, the long free paths of sound waves, any electrons' heat and a film's interfaces are left out.", "known_error": "It usually reads low, and it failed its check on films. For about 55 bulk oxide glasses at room temperature, it gave a median 0.8 of the measured value, and 0.65 to 1.1 for eight in ten. About a quarter of those were measured as diffusivities, which we multiplied by our own heat capacities. For 19 oxide and nitride films the median was 0.8 too, but that range was 0.5 to 1.6, and it predicted the changes between one laboratory's films no better than assuming none. In–Zn and In–Ga–Zn oxides read 0.45 to 0.75, and no oxide of Hf or Zr could be checked. Other temperatures are nearly unchecked, and the cold values can be much lower still, as Si₃N₄'s was at 100 K.", "at_300_k_w_per_m_k": 1.02, "along_x_y_and_z_at_300_k_w_per_m_k": [1.05, 0.946, 1.08], "by_temperature_w_per_m_k": {"100 K": 0.481, "150 K": 0.692, "200 K": 0.839, "250 K": 0.945, "300 K": 1.02, "400 K": 1.13, "500 K": 1.2, "600 K": 1.24}}, "dielectric_response": {"method": "Perturbation theory in r²SCAN+rVV10 by our DFT code, on a shifted 2×2×2 mesh, with the ions' part from the harmonic modes at Γ. One soft mode can dominate that part in a cell.", "known_error": "These weren't themselves checked against measurements. In 356 oxide cells both constants were a median 2% above those of a method in VASP, whose static constant erred by about 25% against measured oxides. That one was 1.6 to 1.8 times too high for five of nine films with much La or Zr, and only 0.4 to 0.6 of the four highest measured constants, those of Nb₂O₅, SrTa₂O₆, LaLuO₃ and a bismuth borate.", "electronic_dielectric_constant": 2.3, "static_dielectric_constant": 4.21, "mean_born_charges_e": {"N": -1.9, "O": -1.66, "Si": 3.18}}, "run_times": ["r²SCAN+rVV10 relaxation, perturbation theory with a field and Allen–Feldman sums in our DFT code (95 atoms): 407 s on 16 vCPUs (AMD EPYC)."]}